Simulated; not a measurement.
{"fragment": "AlH(CH3)2Cl", "formula": "AlC2H7Cl", "face": "Al₃Ta(110)", "about": "Part of a network of reactions for the thermal atomic layer deposition of Al3Ta on itself. The slab was cut from the crystal at rev-vdW-DF2's lattice (a = 3.846, c = 8.550 Å), and is 8.1 Å thick, with its lowest 57% of atoms held and Al outermost. In rev-vdW-DF2 it had the lowest surface energy of 23 endings of 9 low-index faces that aren't polar, each in its smallest cell, at chemical potentials midway between those of the film's equilibria with its two neighbouring solids. In rev-vdW-DF2's tests of this slab with Cl, CO and an adatom, a finer k-mesh than the energies' moved an energy of adsorption by up to 0.01 eV (0.7%), a wider cell (where the site was the same) by 0.01 eV (0.6%), and more held layers by 0.04 eV (2.3%), where the percentages are of those energies' mean size.", "method": "Plane-wave PAW DFT. rev-vdW-DF2 made the structures and vibrations, from starts that learned potentials proposed, and r²SCAN+rVV10, optB88-vdW and RPBE are single points on those structures. optB88-vdW is close kin to rev-vdW-DF2, so their agreement shows little, and RPBE has no dispersion, so it binds large fragments too weakly. A star marks what is adsorbed. Each fragment is alone in its cell on a clean face, where a film that grows is crowded and rough. Energies are electronic, with no zero-point energy unless they say so. The slab is Al66Ta18, with its lowest 48 atoms held, in a cell of 1.40 nm² by 27.5 Å, with a dipole correction. Its k-mesh is 2×2 shifted for structures and 3×3 for energies, which are extrapolated from a Gaussian smearing of 0.2 eV. Each energy had a search for lower electronic states. rev-vdW-DF2's also tested for a magnet, and the other methods have spin only where it found one. Free molecules and solids were relaxed in rev-vdW-DF2 too, in cells and meshes of their own, and each method has one cutoff for them and the slab. Atoms count as bonded within 1.22 times the sum of their covalent radii plus 0.1 Å, and hollows of different stacking aren't told apart. Wavenumbers are with the slab held still, so by the reduced mass the stretch of a bond to one of its atoms is too low, by up to about half where that atom is much the lighter.", "search": "The learned potential PET-MAD relaxed 112 starts, which were made by docking it at random sites. It then tried 64 changes to the lowest. Another learned potential relaxed 144 more starts. DFT relaxed 5 of the proposed structures.", "known_errors": ["Against 9 binding energies of H, O and small molecules on Ru, Rh and Ir, derived from measurements, the mean absolute error was 0.33 eV (29% of the mean size) in rev-vdW-DF2, 0.49 (43%) in r²SCAN+rVV10, 0.33 (29%) in optB88-vdW and 0.29 (25%) in RPBE. In rev-vdW-DF2, all of them were too strong. RPBE's error is mostly that of NH₃ and two alkanes, which it binds too weakly or not at all. In rev-vdW-DF2, 7 differences between them of over 0.2 eV (0.61 on average) were 25% off, and 100% had the right sign. So rev-vdW-DF2 missed our pass mark (0.2 eV and 25%, with differences under 50% off and 85% right in sign). Trends between faces are barely tested. No measured case had a halogen, a precursor or a large ligand, or was on Mo or a compound.", "In all 26 whole reactions that were checked against tabulated enthalpies (of metal halides, carbonyls and RuO₄), all four methods put the way from the gaseous precursor to the film too far uphill, by a mean 1.6 to 1.9 eV a molecule (47% to 57% of the mean size). Their spread doesn't show this error, and how it's shared among the steps is unknown.", "A random 75 early fragments were searched again, about three times as hard and from another seed. In rev-vdW-DF2 that found a state over 0.1 eV lower (3% of a mean formation energy) in 6 of them, by at most 0.8 eV. The larger ones among them had had about 50 to 65 starts on PET-MAD, where later ones have 112."], "first_starts_that_became_something_else_on_PET-MAD": {"AlH(CH3)2* + Cl*": 13, "AlH(CH3)Cl* + CH3*": 8, "Al(CH3)2Cl* + H*": 6}, "formation_energy_eV": {"reaction": "Al(solid) + 2 CH4(g) + HCl(g) → AlH(CH3)2Cl* + H2(g)", "rev-vdW-DF2": -1.36, "r²SCAN+rVV10": -1.35, "optB88-vdW": -1.71, "RPBE": -0.53, "range": "1.18 eV, 95% of their mean size (0.36 eV without RPBE)", "signs": "agree"}, "in_rev-vdW-DF2": {"bonded": "Cl to 1 Al; H to 1 Al", "bonds_to_the_slab_Å": {"Cl10–Al(s)": [2.42], "H11–Al(s)": [1.73]}, "own_bonds_Å": {"Al1–C2": 1.96, "Al1–C6": 1.96, "Al1–Cl10": 2.31, "Al1–H11": 1.71}, "bader_charge_e": -0.9, "bader_charges_e": {"Al1": 2.27, "C2": -0.71, "C6": -0.71, "Cl10": -0.88}, "work_function_eV": {"clean": 4.01, "with_it": 4.28}, "largest_move_of_a_slab_atom_Å": 0.13, "wavenumbers_cm-1": "36 47 54 75 100 106 114 130 149 174 211 309 530 556 602 620 674 695 706 822 1170 1183 1390 1396 1403 1406 1724 2907 2931 2976 2997 3002 3009", "poses_and_their_eV_above_it_on_the_structures_mesh": [["Cl to 1 Al; H to 1 Al", 0.0], ["Al to 2 Al and 1 Ta; C to 1 Al; Cl to 1 Al; H to 1 Al and 1 Ta", 0.25], ["Al to 2 Al and 1 Ta; C to 1 Al; Cl to 1 Al; H to 1 Al and 1 Ta", 0.27]], "structure_Å": "Al1 0.00 0.00 3.24; C2 0.52 1.24 4.67; H3 0.41 2.29 4.36; H4 -0.10 1.10 5.57; H5 1.57 1.08 4.97; C6 0.07 -1.96 3.30; H7 1.11 -2.33 3.32; H8 -0.44 -2.36 4.19; H9 -0.43 -2.40 2.42; Cl10 -2.12 0.59 2.53; H11 0.84 0.53 1.85; Al(s) -1.99 0.45 0.12; Al(s) 0.76 0.45 0.12"}, "run_times": ["a search for a fragment's poses with the learned potential PET-MAD (95 atoms): 512 s on 16 vCPUs (AMD EPYC).", "relaxations with a learned potential, and not DFT (95 atoms): 35 s on one shared H100.", "rev-vdW-DF2 relaxation of a slab, 6 runs (84 to 95 atoms): 35 to 265 s each on 16 vCPUs (AMD EPYC, Intel Xeon).", "rev-vdW-DF2 single point on a slab, with a search for lower electronic states, 3 runs (84 to 95 atoms): 17 to 232 s each on 16 vCPUs (AMD EPYC).", "r²SCAN+rVV10 single point on a slab, with a search for lower electronic states, 2 runs (84 to 95 atoms): 101 to 708 s each on 16 vCPUs (AMD EPYC, Intel Xeon).", "optB88-vdW single point on a slab, with a search for lower electronic states, 2 runs (84 to 95 atoms): 38 to 65 s each on 16 vCPUs (AMD EPYC).", "RPBE single point on a slab, with a search for lower electronic states, 2 runs (84 to 95 atoms): 33 to 43 s each on 16 vCPUs (AMD EPYC).", "rev-vdW-DF2 force constants of an adsorbate by finite differences in the DFT code, 2 runs (95 atoms): 448 to 2,214 s each on 16 vCPUs (AMD EPYC, Intel Xeon)."]}